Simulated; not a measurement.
{"formula": "TiTe", "space_group": "Pnma", "property": "magnetocrystalline anisotropy and orbital moments", "method": {"name": "r²SCAN with spin–orbit coupling, in the projected form, by second variation, summed by tetrahedra, without the spins' canting", "program": "dft", "known_error": "On 20 ferromagnetic metals in our tests, given their measured structures and orders, it had the measured easy direction for 16 and the anisotropy constant within a factor of two for 10, but another order can reverse its sign. r²SCAN has no unique form for spins that can tilt. On 60 random magnets with small cells, in the DFT code but with smearing, older PAW data and coarser k-meshes, the spin–orbit part in its multicollinear form, which we trust less, differed from the projected form's by a median of 21%, and had the other sign for 6."}, "notes": ["In the calculated order, spins are opposed in all of the Ti–Ti pairs at 3.35 Å and in none at 3.47 Å. The real crystal's pattern can be another.", "The anisotropy is for 0 K, and includes the dipolar energy. We haven't tested the orbital moments against measurements.", "The remaining notes are on the crystal's structure and ground state.", "r²SCAN can give a metal moments that are too large, or that the real one lacks, and can choose the wrong order."], "structure": {"cell": {"a": 6.81, "b": 3.855, "c": 6.85}, "sites": [["Ti", "4c", 0.0069, 0.25, 0.2], ["Te", "4c", 0.2167, 0.25, 0.581]], "relaxed_in": "r²SCAN", "starting_structure": "a calculated one from the Open Quantum Materials Database"}, "values": {"anisotropy_constant_MJ_per_m3": 0.1, "anisotropy_energy_meV_per_magnetic_atom": 0.029, "easy_axis": "a", "hard_axis": "b", "direction_is_clear_of_the_k_point_error": false, "orbital_moments_μB": {"spins along a": {"Ti": -0.022, "Te": 0.003}, "spins along c": {"Ti": -0.022, "Te": 0.003}}}, "ground_state": {"method": "r²SCAN", "program": "dft", "energy_above_hull_meV_per_atom": 42, "magnetic_order": "antiferromagnetic"}, "notes_on_the_results": {"notes": ["Spin–orbit coupling is added to the collinear state by second variation. In r²SCAN the spin moments within atomic spheres are Ti ±1.08 μB.", "The easiest direction comes out as a. Spins along c cost 0.0286 meV per magnetic atom more, and along b, the hardest, 0.0894. The barrier between the first two is K = 0.102 MJ/m³, to within about 0.100 from the k-points and how they are summed. K is too near its error, so which direction is easier isn't settled.", "In meV per magnetic atom, the energy along c less that along a is made of +0.072 from spin–orbit coupling in second variation with smearing, −0.056 from removing the smearing and +0.013 from the dipolar fields between the atoms (without a sample's shape). Half the change in each element's spin–orbit energy is Ti +0.030, Te +0.041. That splits what two elements cause together equally between them, and would add up to the first part if second order were exact. The shares leave out what removing the smearing adds, so they are at best a rough guide to which element causes the anisotropy.", "Orbital moments are means over a site's atoms, projected on orthogonalised (Löwdin) atomic orbitals, in second variation, and positive where parallel to the atom's spin.", "The dipolar part is summed over the spin density of the run without spin–orbit coupling. It leaves out each atom's field on itself, taking an atom to be all the points that lie nearest to it. With touching spheres as the atoms, it would be +0.0122 meV per magnetic atom, in place of +0.0129.", "In its projected form, r²SCAN sees the spin density only along the direction that is being tested, so a tilt of the spins away from that direction has no exchange field. Symmetry lets the spins cant when they lie along some of these directions. The projected form leaves out the energy of that canting, which can exceed the whole anisotropy, and reverse its sign.", "The finest k-mesh has 6,750 points. The directions' energies are summed on it by tetrahedra, which have no smearing but converge more slowly with the k-mesh. The density, the spin and orbital moments and the elements' shares have a Gaussian smearing of 0.1 eV. The PAW data and the cutoff, of 396 eV, are the defaults of the DFT code."]}, "run_times": {"this_property": ["r²SCAN single point (8 atoms, 250 k-points, spin-polarised): 25 s on 4 vCPUs (Intel Xeon).", "NumPy and SciPy, dipolar sum over the spin density: 3 s on 4 vCPUs (Intel Xeon).", "r²SCAN single point with force-theorem magnetic anisotropy, continued from the converged state, 2 runs (8 atoms, 250 k-points, spin-polarised): 3.5 min (2,000-point k-mesh for the non-self-consistent bands) and 8.2 min (6,750-point k-mesh for the non-self-consistent bands) on 4 vCPUs (Intel Xeon).", "Together these used 48 vCPU-minutes."]}}